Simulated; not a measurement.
{"formula": "Ba3Pd3Au", "space_group": "C2/m", "property": "Mössbauer parameters", "of": {"nucleus": "197Au"}, "method": {"name": "r²SCAN", "program": "dft", "known_error": "Those of linear gold(I) were 11 to 38% too small, and those of square-planar gold(III) up to 1.9 mm/s off, most of all where the measured one is near zero."}, "notes": ["Spin–orbit coupling is left out, which can move the gradients at and beside Au. In our tests it moved some heavy elements' by next to nothing, and Bi's in Bi₂Se₃ by over half.", "The line was fitted to shifts from −1.47 to +2.45 mm/s, so one outside that range may be further off."], "values": {"sites": {"Au": {"isomer_shift_mm_per_s": null, "quadrupole_splitting_mm_per_s": 3.32, "Vzz_1e21_V_per_m2": 31.2, "asymmetry": 0.13, "Vzz_axis": "at 89° to its shortest bond (to Pd)"}}}, "structure": {"cell": {"a": 11.709, "b": 4.592, "c": 16.208, "beta": 108.74}, "sites": [["Ba", "4i", 0.0386, 0, 0.2747], ["Ba", "4i", 0.1717, 0, 0.5762], ["Ba", "4i", 0.325, 0, 0.9035], ["Pd", "4i", 0.0518, 0, 0.9388], ["Pd", "4i", 0.3296, 0, 0.2784], ["Pd", "4i", 0.464, 0, 0.5744], ["Au", "4i", 0.3949, 0, 0.1291]], "relaxed_in": "r²SCAN", "starting_structure": "a calculated one from the Alexandria database"}, "ground_state": {"method": "r²SCAN", "program": "dft", "energy_above_hull_meV_per_atom": 56, "magnetic_order": "none"}, "notes_on_the_results": {"notes": ["The parameters are for atoms at rest. Velocities are for the γ ray of 77.3 keV. The splitting has the sign of eQVzz, for the ground level's tabulated quadrupole moment Q of +547 mb (Stone, IAEA, INDC(NDS)-0833, 2021).", "At Au the isomer shift comes out as +6.17 mm/s.", "By Löwdin's projections in the DFT code, Au's d orbitals hold 9.70 electrons, and dxy + dx²−y² − (dxz + dyz)/2 − dz² is −0.01, with z along the axis of Vzz. These counts move charge from anions to cations, so they compare only between sites with like neighbours, and to about 0.03 electron. A positive imbalance makes Vzz more positive, but uneven p orbitals, which aren't counted, often outweigh it.", "The isomer shift is against a source in Pt, from the density at the nucleus by a straight line that is fitted to the measured shifts of 12 sites. It misses those by nearly a fifth of their range, so the shift isn't given as a value."]}, "run_times": {"this_property": ["r²SCAN single point with electric field gradients (14 atoms, 540 k-points): 47 s on 16 vCPUs (Intel Xeon).", "r²SCAN single point with electric field gradients on a coarser k-mesh as a check (14 atoms, 225 k-points): 82 s on 4 vCPUs (Intel Xeon).", "r²SCAN single point (14 atoms, 225 k-points): 29 s on 16 vCPUs (AMD EPYC).", "Together these used 26 vCPU-minutes."]}}